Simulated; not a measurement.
{"film": "amorphous In–Ga–Zn oxide (In:Ga:Zn = 5:1:3)", "defect": "one H in an oxygen vacancy", "method": "Plane-wave PAW DFT in VASP 6.6.1, with the potentials In_d, Ga_d_GW, Zn, O and H, at 450 eV, in a periodic amorphous cell of about 72 metal atoms, made self-consistent at the one k-point (¼, ¼, ¼). Each run begins with a rough one in PBEsol, which in a charged cell gives a BRMIX warning, as it starts from neutral atoms. Every run is a single point at a structure that r²SCAN relaxed in our DFT code, in a cell that a learned potential had quenched. A defect's structure is a minimum from a search about one site. It needn't be the lowest there, nor its charge the stable one. The cell has one defect for about 100 O, and a uniform background cancels any charge. Its O are matched to the perfect film's by the least movement, which also names any vacant site, and a distance from the defect is from the nearest of that site and its H. r²SCAN and LAK are meta-GGAs, and HSE06 is a screened hybrid. A shift is a core electron's binding energy, as XPS sees it, less its element's mean in the perfect cell. An initial-state shift has no hole, and is that of the depth of r²SCAN's 1s level, for the metals too. A shift with the hole comes from the cost in total energy of taking an electron from one atom's O 1s, In 3d, Ga 2p or Zn 2p shell and out of the cell, while the valence electrons relax, without spin, and the atoms and the other core electrons are held. That cost less the 1s level's depth is set against its mean over eight O, or two atoms of that metal, drawn at random from the perfect cell, and the difference is added to the initial-state shift. A defect's cell is aligned with the perfect one on the levels of the half of the atoms that lie furthest from the defect. The atoms described are any hydroxyl's O, the nearest metal to any H on metal and, where electrons are trapped, the nearby metal or pair of metals whose spheres gain most s electrons in r²SCAN. Beside an H, those must also match the metals that hold the electrons in our DFT code. If that leaves no O or no metal, the most changed one is added, which is that within 4 Å whose 1s level the defect moves most, up or down. In, Ga and Zn count as bonded to O within 2.65, 2.35 and 2.5 Å, and to H within 2.45, 2.2 and 2.25, and H to O within 1.3.", "film's_making": "The film is modelled by 6 cubic, periodic and stoichiometric cells of 168 atoms, with no surface and no hydrogen of their own. A learned potential cooled each from a melt, at 10 K/ps from 1,900 to 700 K, at no pressure. 2 more of this film's cells were dropped for beginning to crystallise. r²SCAN relaxed the cells to zero pressure, though a cube keeps a shear stress of about 1 GPa, and aged them: it put a vacancy (neutral, and +2) or a proton at each O, or a hydride beside each metal atom, relaxed, undid that and relaxed again, and kept any form that was over 0.04 eV lower with no O–O or metal–metal bond. A wider search can still find lower ones. A sputtered or ALD film isn't made so, and its structure may differ.", "known_errors": "An initial-state shift can have the wrong sign beside a defect: in our first 450 or so defects, r²SCAN's hole added 0.4 to 1.0 eV at a hydroxyl, and took 0.3 to 1.0 eV from a metal with trapped electrons, 0.2 ± 0.1 from a hydride's metal and 0.1 ± 0.2 from an O beside a vacancy. Beside a charged defect that was alone, with no free carriers, the shifts would be roughly 0.2 eV higher for each positive charge and lower for each negative one, which can be 100% of them, and that isn't added. The few drawn atoms leave the zero of the shifts with a hole unsure by about 0.04 eV, or 8% of a shift of 0.5 eV. In five defects' cells, a cutoff of 600 eV or four k-points moved r²SCAN's shifts by at most 0.01 eV, or 2% of their mean size. Between gases, such shifts were within about 5% of those of PySCF with all electrons, though each metal had only two or three gases. No larger cell was tried, and no second code has repeated a film.", "lab_check": "Against hydroxyls' measured O 1s shifts in eight crystalline hydroxides and oxyhydroxides, r²SCAN's were 14% (0.16 eV) off on average, mostly too small, which passes our bar of 25%. LAK's and HSE06's were 12% off. In amorphous InGaZnO₄, ZnGa₂O₄ and ZnAl₂O₄, seven separations of O 1s from a metal's line, less the same in that metal's own oxide, were 92% (0.23 eV) off in r²SCAN, which misses that bar, though the sources themselves scatter by 0.1 to 0.3 eV. The shifts of metal–metal bonds in GaSe and InSe had the right sign and were 33% too small, but are too few for a test. No shift at a vacancy or a hydride was checked.", "series": "XPS shifts: single H atoms in oxygen vacancies in amorphous In–Ga–Zn oxide (In:Ga:Zn = 5:1:3)", "cell": {"name": "cell 6, site 78", "atoms_with_no_defect": "In40 Ga8 Zn24 O96", "side_Å": 12.89, "film's_density_g/cm³": 6.31}, "charge": "+1", "hydrogen_is": "H on metal", "metals_about_the_vacant_site_in_the_perfect_film": "In3Zn", "atoms_within_4_Å_of_the_defect_or_described_below,_by_their_numbers_in_this_cell,_xyz_in_Å": "the vacant site: -0.13 -0.23 -0.20; H 167: 0.00 0.00 0.00; Zn 67: 1.01 1.26 -0.08; In 7: -0.88 -0.32 1.77; In 11: -1.83 0.13 -1.61; O 143: -2.53 -0.37 0.35; O 156: -0.28 -2.51 0.85; In 18: -0.04 -2.83 -1.35; O 166: 2.76 0.55 0.52; O 107: 1.63 -1.80 -1.88; O 150: -1.41 2.19 -1.27; O 106: 0.95 0.19 2.82; Zn 71: 2.71 -1.22 -0.50; O 165: -0.12 0.17 -3.23; O 160: 0.47 2.94 0.77; O 81: -1.73 -1.89 -2.28; O 83: 1.44 2.21 -1.75; O 99: -1.90 1.56 2.23; Ga 46: 2.55 -0.32 2.17; Zn 61: -0.10 2.06 -2.90; In 31: -1.71 3.15 0.58; O 146: 2.70 -2.03 1.36; O 123: -1.70 -1.57 3.25; Zn 65: 1.36 -3.45 1.65", "atoms": [{"line": "O 1s of atom 165", "is": "the most changed O within 4 Å", "neighbours_(and_how_many_O_each_metal_has)": "Zn at 1.93 Å (4 O), Zn at 1.98 Å (4 O), Zn at 2.00 Å (4 O), In at 2.35 Å (5 O)", "from_the_defect_Å": 3.05, "in_the_perfect_film": "Zn at 1.90 Å (4 O), Zn at 1.94 Å (4 O), Zn at 1.95 Å (4 O), In at 2.64 Å (6 O)", "moved_from_there_Å": 0.16, "initial-state_shift_in_r²SCAN_eV": -0.24, "of_which_the_change_from_the_perfect_film_eV": 0.32, "shift_with_the_hole_eV": {"r²SCAN": -0.32, "LAK": -0.36, "HSE06": -0.37}}, {"line": "Zn 2p of atom 67", "is": "the nearest metal to an H on metal", "neighbours": "O at 1.96, 1.96 and 1.98 Å; H at 1.62 Å; nearest metal Zn at 2.69 Å", "from_the_defect_Å": 1.62, "in_the_perfect_film": "O at 1.90, 1.97, 1.98 and 1.99 Å; nearest metal Zn at 2.68 Å", "moved_from_there_Å": 0.11, "initial-state_shift_in_r²SCAN_eV": 0.69, "of_which_the_change_from_the_perfect_film_eV": 0.81, "shift_with_the_hole_eV": {"r²SCAN": 0.41, "LAK": 0.37, "HSE06": 0.41}}], "other_atoms_within_4_Å": {"columns": "the atom (and its neighbours), its distance from the defect in Å, its initial-state shift in r²SCAN, and the change in that from the perfect film, in eV", "rows": ["In 7 (5 O and 1 H, was 6 O) 2.00 0.35 0.36", "In 11 (5 O and 1 H, was 6 O) 2.24 -0.10 0.31", "O 143 (In3Zn) 2.47 -0.10 0.18", "O 156 (In3Zn) 2.51 0.60 0.13", "In 18 (5 O) 2.84 0.28 0.21", "O 166 (Ga2Zn2) 2.86 0.41 0.01", "O 107 (In2Zn) 2.89 -0.14 0.16", "O 150 (In2Zn2) 2.90 -0.36 0.09", "O 106 (In2Ga) 2.98 0.20 0.09", "Zn 71 (4 O) 3.01 0.21 0.01", "O 160 (In2Zn2) 3.07 0.11 0.03", "O 81 (In3Zn) 3.10 0.07 0.05", "O 83 (GaZn3) 3.16 0.07 0.06", "O 99 (In2Zn2) 3.32 0.24 0.11", "Ga 46 (4 O) 3.37 0.31 0.00", "Zn 61 (4 O) 3.54 -0.19 0.06", "In 31 (6 O) 3.63 -0.04 0.00", "O 146 (InGaZn2) 3.64 0.32 -0.01", "O 123 (In4) 3.99 0.15 0.09", "Zn 65 (4 O) 4.00 0.23 0.10"]}, "initial-state_shifts_in_r²SCAN_of_the_cell's_95_O": {"mean_change_from_the_perfect_film_of_the_13_within_4_Å_eV": 0.1, "greatest_eV": {"here": 0.65, "at_the_same_sites_in_the_perfect_film": 0.65}, "number_over_+0.8_eV": {"here": 0, "at_the_same_sites_in_the_perfect_film": 0}}, "rough_addition_to_the_shifts_beside_the_defect_if_it_were_alone,_with_no_background_or_free_carriers,_as_a_point_charge_in_the_film's_calculated_static_permittivity_eV": 0.18, "mean_seconds_for_one_hole_on_16_vCPUs,_with_the_last_two_starting_from_r²SCAN's_orbitals": {"the start in PBEsol": 247, "r²SCAN": 448, "LAK": 508, "HSE06": 2605}, "run_times": ["r²SCAN ground state, with core levels and field gradients, in VASP, 2 runs (168 atoms): 517 to 766 s each on 16 vCPUs (AMD EPYC, Intel Xeon).", "single points with a core hole in r²SCAN, then LAK, then HSE06, in VASP, 2 runs (168 atoms): 3,510 to 4,110 s each on 16 vCPUs (AMD EPYC).", "LAK ground state, with core levels and field gradients, in VASP (168 atoms): 635 s on 16 vCPUs (Intel Xeon).", "HSE06 ground state, with core levels and field gradients, in VASP (168 atoms): 2,204 s on 16 vCPUs (Intel Xeon)."]}